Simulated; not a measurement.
{"formula": "La2IrSi3", "space_group": "P6/mmm", "property": "plasma frequency and Fermi velocity", "method": {"name": "r²SCAN", "program": "The DFT code and BoltzTraP2 26.3.1", "known_error": "In our tests on 28 metals, its plasma frequencies missed the measured ones by 13% in the median and were mostly too high, most of all in the magnets Fe and FeSn, at 1.7 and 2.6 times the measured."}, "notes": ["BoltzTraP2 interpolated the bands from 2880 irreducible k-points. The sums over the Fermi surface are at 300 K, without spin–orbit coupling. The plasma frequency is Drude's, unscreened. All electrons are taken to have one mean free path λ, which isn't calculated. Correlations that make electrons heavier are left out."], "values": {"plasma_frequency_eV": 2.69, "rms_fermi_velocity_1e5_m_per_s": 4.32, "resistivity_times_mean_free_path_1e-16_ohm_m2": 31.5, "lowest_plasma_frequency_eV": 2.66, "highest_plasma_frequency_eV": 2.74, "resistivity_times_mean_free_path_along_best_axis_1e-16_ohm_m2": 27.2, "resistivity_times_mean_free_path_along_worst_axis_1e-16_ohm_m2": 34.2}, "structure": {"cell": {"a": 8.278, "c": 4.397}, "sites": [["La", "1a", 0, 0, 0], ["La", "3f", 0.5, 0, 0], ["Ir", "2d", "1/3", "2/3", 0.5], ["Si", "6m", 0.1672, 0.3344, 0.5]], "relaxed_in": "r²SCAN", "starting_structure": "a calculated one, made by putting other elements into a structure from the Materials Project or the Crystallography Open Database and relaxing it with the learned potential PET-OMat"}, "ground_state": {"method": "r²SCAN", "program": "dft", "energy_above_hull_meV_per_atom": 0, "magnetic_order": "none"}, "notes_on_the_results": {"notes": ["The plasma frequency is 2.66 eV in the ab plane and 2.74 along c, with a root mean square of 2.69. On their own k-mesh, these sums have 0.32 states per eV and atom at the Fermi level.", "The resistivity times λ is 34.2 × 10⁻¹⁶ Ω m² in the ab plane and 27.2 along c, with a harmonic mean of 31.5."]}, "run_times": {"this_property": ["r²SCAN single point with band energies (12 atoms, 225 k-points, bands at 42 k-points): 23 s on 4 vCPUs (AMD EPYC).", "r²SCAN single point with band energies, 11 runs (12 atoms, 225 k-points): from 10 s (bands at 80 k-points) to 47 s (bands at 1,440 k-points) on 16 vCPUs (AMD EPYC), summing to 4.8 min.", "BoltzTraP2, band interpolation and Boltzmann transport, 6 runs (12 atoms, 5 bands): from 4 s (42 irreducible k-points) to 1.7 min (2,880 irreducible k-points) on 4 vCPUs (AMD EPYC), summing to 2.2 min.", "Together these used 87 vCPU-minutes."]}}